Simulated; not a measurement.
{"formula": "Sr11Cd6Sb12", "space_group": "C2/m", "property": "orbital make-up of the electronic states", "method": {"name": "r²SCAN+rVV10, with Löwdin's projections of the states", "program": "our DFT code", "known_error": "In our tests on 61 crystals, our DFT code and VASP agreed within 0.05 eV on a centre and 1 point on a share nine times in ten, but another choice of orbitals often changes a share by 10 to 60% of itself, and typically moves a centre by 0.1 eV, or by 0.3 for an early metal's d and 0.7 for a metal's p."}, "notes": ["Our DFT code projects the states on free atoms' orbitals, made orthogonal by Löwdin's method, and our own script averages over energy, so counts and shares are approximate.", "A shell's centre is the mean energy of the middle 80% of its filled states, over all its element's atoms, and its marks are the means around their 10% and 90% points. Its count includes its share of the bonds, so a formally empty shell has one too.", "In our tests against measurement (in arXiv:1505.05245 and arXiv:2007.11150), r²SCAN put the d states of Zn and Cd 1.6 to 3.2 eV too high.", "Energies are from the valence-band top, and states are counted down to −17 eV. A shell may have gaps between its marks, so its centre is a mean and needn't be a level. Weight in a distant band can pull a mark far out, and the centre too.", "The shares of the highest filled and the lowest empty state are means over any states that are degenerate with them. Those within 0.3 eV can differ, since a flatter band nearby can outweigh that state.", "The rest of the states lies in shells that aren't named, such as most elements' outer s, or in no orbital, as between the atoms. Most metals' empty p shells aren't projected on, so their neighbours' counts and shares take in part of that weight.", "The empty d shell of Sr is projected on for the shares, and not for the counts.", "The d shell of Sr is wide enough to take in part of the neighbours' states, so its weight in the filled states can be too high.", "These states are calculated without spin–orbit coupling, which would split Sb 5p.", "The remaining notes are on the crystal's structure and ground state.", "Without spin–orbit coupling, a narrow gap in r²SCAN+rVV10 of a compound of Sb, Te, Hg or Tl can be too wide as well as too narrow.", "With spin–orbit coupling a gap in r²SCAN+rVV10 is usually too narrow, so it needn't be nearer the real one than the gap without."], "caution": "The crystal's structure or ground state is in some doubt; see the notes after the results.", "structure": {"cell": {"a": 32.944, "b": 4.776, "c": 12.617, "beta": 109.83}, "sites": [["Sr", "2a", 0, 0, 0], ["Sr", "4i", 0.0189, 0, 0.681], ["Sr", "4i", 0.1138, 0, 0.5062], ["Sr", "4i", 0.1261, 0, 0.0163], ["Sr", "4i", 0.2, 0, 0.343], ["Sr", "4i", 0.2785, 0, 0.1328], ["Cd", "4i", 0.2188, 0, 0.6677], ["Cd", "4i", 0.3998, 0, 0.255], ["Cd", "4i", 0.4527, 0, 0.7547], ["Sb", "4i", 0.0894, 0, 0.2329], ["Sb", "4i", 0.1495, 0, 0.7833], ["Sb", "4i", 0.2951, 0, 0.8646], ["Sb", "4i", 0.3088, 0, 0.4685], ["Sb", "4i", 0.4536, 0, 0.1161], ["Sb", "4i", 0.457, 0, 0.499]], "relaxed_in": "r²SCAN+rVV10", "starting_structure": "a measured one from the Crystallography Open Database"}, "values": {"filled_shells": {"Cd 4d": {"electrons_per_atom": 10.0, "centre_eV": -9.21, "lower_mark_eV": -9.7, "upper_mark_eV": -8.6}, "Sb 5s": {"electrons_per_atom": 1.8, "centre_eV": -8.93, "lower_mark_eV": -10.3, "upper_mark_eV": -6.6}, "Sb 5p": {"electrons_per_atom": 4.7, "centre_eV": -1.96, "lower_mark_eV": -4.0, "upper_mark_eV": -0.8}}, "shares_within_0.3_eV_of_the_valence_band_top_percent": {"Sb 5p": 85, "Sr 4d": 10, "Cd 4d": 1, "the rest": 3}, "shares_within_0.3_eV_of_the_conduction_band_bottom_percent": {"Sr 4d": 48, "Sb 5p": 33, "Sb 5s": 4, "Cd 4d": 1, "the rest": 15}, "shares_of_the_highest_filled_state_percent": {"Sb 5p": 93, "Sr 4d": 3, "Cd 4d": 2, "the rest": 3}, "shares_of_the_lowest_empty_state_percent": {"Sr 4d": 47, "Sb 5p": 36, "Sb 5s": 5, "the rest": 12}}, "ground_state": {"method": "r²SCAN+rVV10", "program": "our DFT code", "energy_above_hull_meV_per_atom": 0, "magnetic_order": "none"}, "notes_on_the_results": {"notes": ["The remaining notes are on the crystal's structure and ground state.", "The ground state's band edges weren't searched for again with spin–orbit coupling, so its gap with that may be too wide."]}, "run_times": {"this_property": ["Our DFT code, r²SCAN+rVV10 single point with density of states, 2 runs (29 atoms, 108 k-points, 720-point k-mesh for the density of states): 7.5 to 7.6 min each on 16 vCPUs (AMD EPYC).", "Of these, the runs added for the analysis of the shells (methods run: r²SCAN+rVV10) used 2.0 vCPU-hours.", "Of these, the runs added for the analysis of the band edges (methods run: r²SCAN+rVV10) used 2.0 vCPU-hours.", "A calculation may also rest on runs that weren't added for it."]}}